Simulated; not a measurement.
{"formula": "Cr4RhPd", "space_group": "F-43m", "property": "magnetic ground state among collinear orders", "method": {"name": "r²SCAN", "program": "dft", "known_error": "On metals of V to Ni other than oxides and halides in our tests, it told rightly whether a magnet has a net moment or is an antiferromagnet in 82 of 96, made strong magnets' net moments 14% too large on average, and gave moments to 13 of 22 that have no magnetic order. Its competing phases and elements may have used any of our builds. Put on one zero, their energies agreed within 0.13 meV per atom in nine of ten, but about one magnetic run in fifty ended in another state."}, "notes": ["The moments are spins alone, and a site's is that within a sphere whose radius is about 0.4 of its atom's shortest bond.", "Plain r²SCAN's moments in the antiferromagnetic metals that we tested were about right where the measured ones are large, but 1 to 2 μB too high where those are about 2 μB or less. Plain r²SCAN also gives moments, small or large, to many metals that have no magnetic order."], "caution": "Some of these results are doubtful; see the notes after them.", "values": {"magnetic_order": "antiferromagnetic", "kind_of_order_is_decided_in_this_method": true, "net_moment_μB_per_formula_unit": 0.0, "site_moments_μB": {"Cr": [2.44, -2.44]}, "list_of_orders": [{"order": "the ground state's order (spins opposed in 2/3 of the Cr–Cr pairs at 2.43 Å and 1/3 at 4.22 Å)", "energy_meV_per_magnetic_atom": -139}, {"order": "spins opposed in 2/3 of the Cr–Cr pairs at 2.43 Å and 2/3 at 4.22 Å", "energy_meV_per_magnetic_atom": -99}, {"order": "no moments", "energy_meV_per_magnetic_atom": 0}]}, "structure": {"cell": {"a": 6.889}, "sites": [["Cr", "16e", 0.6246, 0.6246, 0.6246], ["Rh", "4a", 0, 0, 0], ["Pd", "4c", 0.25, 0.25, 0.25]], "relaxed_in": "r²SCAN", "starting_structure": "a calculated one from the Alexandria database"}, "ground_state": {"method": "r²SCAN", "program": "dft", "energy_above_hull_meV_per_atom": 327}, "notes_on_the_results": {"notes": ["By their coarse meshes of k-points, the list's energies can be several meV off.", "Spins are opposed in 2/3 of the Cr–Cr pairs at 2.43 Å and in 2/3 at 2.44 Å.", "This is the lowest state found from 20 collinear starts. The list's distances and energies, per Cr, are from rougher runs with fewer k-points, on one structure close to the final one. With the two compared states relaxed and with the full k-points, this state lies 30 meV per Cr below the state without moments.", "In its magnetic order, a distortion strains the crystal by up to 2.0% and shifts atoms by up to 0.05 Å, which is averaged out in the structure that is given."]}}